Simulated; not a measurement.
{"formula": "La3Ni2Sn4", "space_group": "C2/m", "property": "Bader charges", "method": {"name": "r²SCAN, with Bader's analysis of the density", "program": "our DFT code", "known_error": "In our tests on over 100 crystals, our DFT code's and VASP's mean charges of an element differed by 0.01 e in the median, and by about 0.3 e at most, in perchlorates, where our DFT code's match a calculation with all the electrons."}, "notes": ["A Bader charge is not an oxidation state: in a salt it's usually smaller, and in an alloy it also counts how the atoms share the space.", "Our own script averages the atoms' charges, and gives any maximum of the density on a bond between two like atoms of a non-metal or metalloid to those atoms.", "Electrons between the atoms, as in an electride, count as an atom's unless the density has a maximum there.", "The values leave out spin–orbit coupling."], "structure": {"cell": {"a": 11.848, "b": 4.575, "c": 8.898, "beta": 100.49}, "sites": [["La", "2a", 0, 0, 0], ["La", "4i", 0.3478, 0, 0.342], ["Ni", "4i", 0.4056, 0, 0.7215], ["Sn", "4i", 0.0688, 0, 0.3789], ["Sn", "4i", 0.2789, 0, 0.9151]], "relaxed_in": "r²SCAN", "starting_structure": "a calculated one from the Alexandria database"}, "values": {"mean_charges_e": {"La": 1.51, "Ni": -0.7, "Sn": -0.78}, "mean_basin_volumes_Å3": {"La": 24.3, "Ni": 20.2, "Sn": 31.0}}, "ground_state": {"method": "r²SCAN", "program": "our DFT code", "energy_above_hull_meV_per_atom": 32, "magnetic_order": "none"}, "run_times": {"this_property": ["Our DFT code, r²SCAN single point with Bader charges (9 atoms, 432 k-points): 15 s on 16 vCPUs (AMD EPYC)."]}}